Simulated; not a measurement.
{"formula": "ZrSi2", "space_group": "Cmmm", "property": "Bader charges", "method": {"name": "r²SCAN, with Bader's analysis of the density", "program": "our DFT code", "known_error": "In our tests on over 100 crystals, our DFT code's and VASP's mean charges of an element differed by 0.01 e in the median, and by about 0.3 e at most, in perchlorates, where our DFT code's match a calculation with all the electrons."}, "notes": ["Sites are numbered by element in the order of the structure's list, and are given only where an element's atoms differ by 0.05 e or more.", "A Bader charge is not an oxidation state: in a salt it's usually smaller, and in an alloy it also counts how the atoms share the space.", "Our own script averages the atoms' charges, and gives any maximum of the density on a bond between two like atoms of a non-metal or metalloid to those atoms.", "Electrons between the atoms, as in an electride, count as an atom's unless the density has a maximum there."], "structure": {"cell": {"a": 3.641, "b": 15.275, "c": 3.66}, "sites": [["Zr", "4i", 0, 0.3546, 0], ["Si", "2a", 0, 0, 0], ["Si", "2c", 0.5, 0, 0.5], ["Si", "4j", 0, 0.1994, 0.5]], "relaxed_in": "r²SCAN", "starting_structure": "a calculated one from the Alexandria database"}, "values": {"mean_charges_e": {"Zr": 1.46, "Si": -0.73}, "charges_of_unlike_sites_e": {"Si1": -0.57, "Si2": -0.56, "Si3": -0.9}, "mean_basin_volumes_Å3": {"Zr": 13.9, "Si": 18.5}}, "ground_state": {"method": "r²SCAN", "program": "our DFT code", "energy_above_hull_meV_per_atom": 102, "magnetic_order": "none"}, "notes_on_the_results": {"notes": ["The remaining notes are on the crystal's structure and ground state.", "The crystal lies 102 meV per atom above another structure of this formula, a measured one (COD 1532424) in space group Cmcm."]}, "run_times": {"this_property": ["Our DFT code, r²SCAN single point with Bader charges (6 atoms, 1,080 k-points): 17 s on 4 vCPUs (AMD EPYC)."]}}